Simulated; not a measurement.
{"formula": "La4Te2S3", "space_group": "Cmce", "property": "Bader charges", "method": {"name": "r²SCAN+rVV10, with Bader's analysis of the density", "program": "our DFT code", "known_error": "In our tests on over 100 crystals, our DFT code's and VASP's mean charges of an element differed by 0.01 e in the median, and by about 0.3 e at most, in perchlorates, where our DFT code's match a calculation with all the electrons."}, "notes": ["Sites are numbered by element in the order of the structure's list, and are given only where an element's atoms differ by 0.05 e or more.", "A Bader charge is not an oxidation state: in a salt it's usually smaller, and in an alloy it also counts how the atoms share the space.", "Our own script averages the atoms' charges, and gives any maximum of the density on a bond between two like atoms of a non-metal or metalloid to those atoms.", "Electrons between the atoms, as in an electride, count as an atom's unless the density has a maximum there.", "The values leave out spin–orbit coupling."], "structure": {"cell": {"a": 7.804, "b": 16.32, "c": 7.871}, "sites": [["La", "8e", 0.25, 0.0348, 0.25], ["La", "8f", 0, 0.1993, 0.9569], ["Te", "8f", 0, 0.1069, 0.5776], ["S", "4a", 0, 0, 0], ["S", "8e", 0.25, 0.2115, 0.25]], "relaxed_in": "r²SCAN+rVV10", "starting_structure": "a calculated one from the Alexandria database"}, "values": {"mean_charges_e": {"La": 1.66, "Te": -1.2, "S": -1.41}, "charges_of_unlike_sites_e": {"La1": 1.55, "La2": 1.77, "S1": -1.53, "S2": -1.36}, "mean_basin_volumes_Å3": {"La": 22.7, "Te": 39.0, "S": 27.2}}, "ground_state": {"method": "r²SCAN+rVV10", "program": "our DFT code", "energy_above_hull_meV_per_atom": 86, "magnetic_order": "none"}, "run_times": {"this_property": ["Our DFT code, r²SCAN+rVV10 single point with Bader charges (18 atoms, 200 k-points): 32 s on 16 vCPUs (Intel Xeon)."]}}